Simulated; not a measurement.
{"formula": "Al4TiO8", "space_group": "C2/m", "property": "Seebeck coefficient against doping and temperature", "of": {"carriers": "holes"}, "method": {"name": "Boltzmann equation at a constant relaxation time, on HSE06's bands with spin–orbit coupling, as our own script fitted them to its levels and r²SCAN's", "program": "The DFT code and BoltzTraP2 26.3.1"}, "notes": ["BoltzTraP2 interpolated the bands from 293 k-points that symmetry leaves distinct, and misses further points near the edges by about 1 meV.", "Each mass is that of one parabolic band with as many holes and the same conductivity or Seebeck coefficient.", "The values without an axis are for grains of all orientations side by side. In so low a symmetry the axes are the conductivity's principal ones, which are found anew at each doping and temperature.", "While one sign of carrier conducts, the coefficient depends on how the relaxation time changes with energy, and not on its length. The second set of values has scattering in proportion to the density of states, which in doped crystals missed measurements by more, nearly always falling short, and sometimes had the wrong sign.", "Doping only moves the Fermi level in the static crystal's bands, which is crude at 10²¹ per cm³. Phonon drag and polarons are left out, and whether the crystal can be so doped or so heated isn't calculated.", "The remaining notes are on the crystal's structure and ground state.", "The gap in r²SCAN is typically 20 to 30% too narrow, by our tests."], "caution": "Some of these results are doubtful; see the notes after them.", "values": {"net_doping_per_cm3": [1e+18, 1e+19, 1e+20, 1e+21], "seebeck_coefficient_microvolt_per_K": {"300 K": [737, 539, 342, 152], "600 K": [806, 607, 409, 213], "900 K": [847, 649, 451, 254]}, "seebeck_coefficient_with_scattering_by_density_of_states_microvolt_per_K": {"300 K": [702, 504, 310, 141], "600 K": [788, 590, 393, 200], "900 K": [829, 631, 433, 236]}, "seebeck_coefficient_by_axis_microvolt_per_K": {"best conducting": {"300 K": [760, 562, 364, 171], "600 K": [819, 621, 422, 223], "900 K": [852, 654, 455, 256]}, "second": {"300 K": [734, 536, 338, 144], "600 K": [802, 604, 406, 211], "900 K": [851, 653, 455, 260]}, "third": {"300 K": [687, 488, 291, 106], "600 K": [759, 561, 363, 171], "900 K": [806, 608, 410, 216]}}, "conductivity_over_relaxation_time_1e18_per_ohm_m_s": {"300 K": [0.005, 0.05, 0.49, 4.6], "600 K": [0.0044, 0.044, 0.44, 4.3], "900 K": [0.0041, 0.041, 0.41, 4.0]}, "conductivity_over_relaxation_time_by_axis_1e18_per_ohm_m_s": {"best conducting": {"300 K": [0.0062, 0.062, 0.63, 6.5], "600 K": [0.0065, 0.065, 0.65, 6.6], "900 K": [0.0063, 0.063, 0.63, 6.3]}, "second": {"300 K": [0.0061, 0.061, 0.61, 5.7], "600 K": [0.0052, 0.052, 0.52, 5.0], "900 K": [0.0049, 0.049, 0.49, 4.8]}, "third": {"300 K": [0.0025, 0.025, 0.24, 1.7], "600 K": [0.0015, 0.015, 0.15, 1.3], "900 K": [0.0011, 0.011, 0.11, 1.0]}}, "fermi_level_below_the_valence_band_top_eV": {"300 K": [-0.16, -0.1, -0.04, 0.03], "600 K": [-0.37, -0.25, -0.13, 0.0], "900 K": [-0.6, -0.42, -0.24, -0.05]}, "conductivity_mass_in_electron_masses": {"300 K": [5.7, 5.7, 5.7, 6.1], "600 K": [6.4, 6.4, 6.4, 6.6], "900 K": [6.9, 6.9, 6.9, 7.0]}, "seebeck_mass_in_electron_masses": {"300 K": [6.6, 6.6, 6.6, 6.2], "600 K": [5.6, 5.6, 5.6, 5.4], "900 K": [5.2, 5.2, 5.2, 5.1]}, "highest_power_factor_over_relaxation_time_1e10_W_per_m_K2_s": {"300 K": 11, "600 K": 19, "900 K": 26}, "doping_at_that_power_factor_per_cm3": {"300 K": 8e+20, "600 K": 1e+21, "900 K": 1e+21}, "seebeck_coefficient_at_that_power_factor_microvolt_per_K": {"300 K": 167, "600 K": 213, "900 K": 254}, "gap_of_these_bands_eV": 4.18}, "structure": {"cell": {"a": 11.724, "b": 2.935, "c": 9.248, "beta": 123.82}, "sites": [["Al", "4i", 0.238, 0, 0.6323], ["Al", "4i", 0.4631, 0, 0.2892], ["Ti", "2a", 0, 0, 0], ["O", "4i", 0.1047, 0, 0.6846], ["O", "4i", 0.1702, 0, 0.2259], ["O", "4i", 0.3564, 0, 0.5435], ["O", "4i", 0.439, 0, 0.0834]], "relaxed_in": "r²SCAN", "starting_structure": "a calculated one, made by putting other elements into a structure from the Materials Project or the Crystallography Open Database and relaxing it with the learned potential PET-OMat"}, "ground_state": {"method": "r²SCAN", "program": "dft", "energy_above_hull_meV_per_atom": 21, "magnetic_order": "none"}, "notes_on_the_results": {"notes": ["The holes are so heavy that they may hop rather than move in bands, which the calculation assumes.", "The bands are r²SCAN's, corrected by a fit to HSE06's own levels at 55 k-points. Near the edges the fit misses a point that is left out of it by about 3 meV, on average.", "The bands have a gap of 4.18 eV, against a gap of 2.91 eV in r²SCAN with spin–orbit coupling.", "Within 0.3 eV of their top, the valence bands have maxima at a point near k = (0.55, 0, −0.18) (2 valleys) and at the zone-boundary point k = (1, 0, −0.5) (one valley, 0.27 eV lower). Here k is in the reciprocal axes of the conventional cell. Valleys with a barrier of under 15 meV between them count as one.", "The highest power factor is sought among the dopings of 10¹⁷ to 10²¹ per cm³ that give the coefficient the carriers' own sign, and leave the Fermi level within 0.5 eV of the gap. At 600 and 900 K it is still rising at one of those limits."], "on_the_method": {"known_error": "In our only tests with gaps over 1 eV in r²SCAN, on three oxides and TiCoSb, whose gaps reach 2.2 eV, it fell short of all 14 measured coefficients, typically by a third."}}, "run_times": {"this_property": ["r²SCAN+SOC single point with band energies, 5 runs (13 atoms, 80 k-points): from 8 s (bands at 18 k-points) to 21 s (bands at 185 k-points) on 16 vCPUs (AMD EPYC), summing to 71 s.", "Gaussian-process model of a hybrid's correction to the bands, 3 runs: 1 s each on 4 vCPUs (Intel Xeon), summing to 3 s.", "HSE06+SOC single point with band energies, 2 runs (13 atoms, 48 k-points, light settings): 51 s (bands at 17 k-points) and 70 s (bands at 21 k-points) on 16 vCPUs (AMD EPYC).", "BoltzTraP2, band interpolation and Boltzmann transport (13 atoms, 9 bands, 293 irreducible k-points): 6 s on 4 vCPUs (Intel Xeon).", "BoltzTraP2, band interpolation and search for valleys (13 atoms, 9 bands, 293 irreducible k-points): 4 s on 4 vCPUs (Intel Xeon).", "Together these used 52 vCPU-minutes."]}}